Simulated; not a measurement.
{"formula": "Sr2TiO4", "space_group": "I4/mmm", "property": "point defect", "of": {"defect": "N on O's site", "site": ["O", "4c", 0, 0.5, 0]}, "method": {"name": "r²SCAN supercell at one k-point, searched from several starting structures in PBEsol, relaxed in VASP, given its energies by single points in our DFT code, corrected for its size, and set against HSE06's band edges", "program": "VASP 6.6.1 for the supercells' structures, with our DFT code for their energies, our DFT code for the band edges and the permittivity, and pydefect 0.10.1 for the correction", "known_error": "Twenty-four acceptors' levels were 0.26 eV from measured ones on average, and mostly too deep; formation energies were 0.5 eV off for Schottky and Frenkel pairs, nearly all in halides, and a like calculation of neutral oxygen vacancies was 0.8 eV off. All those tests but the oxygen vacancies' had VASP's energies for the supercells, and not our DFT code's. The cells weren't relaxed again in our DFT code, which would usually change the energies only slightly. A capture's relaxation and emission peak are more sensitive to that."}, "notes": ["The remaining notes are on the crystal's structure and ground state.", "The gap in r²SCAN is typically 20 to 30% too narrow, by our tests."], "caution": "The crystal's structure or ground state is in some doubt; see the notes after the results.", "structure": {"cell": {"a": 3.889, "c": 12.584}, "sites": [["Sr", "4e", 0, 0, 0.3547], ["Ti", "2a", 0, 0, 0], ["O", "4c", 0, 0.5, 0], ["O", "4e", 0, 0, 0.1579]], "relaxed_in": "r²SCAN", "starting_structure": "a measured one from the Crystallography Open Database"}, "values": {"host_band_gap_eV": 3.52, "stable_charges": null, "transition_levels": [{"charges": "+3/+2", "above_valence_band_eV": null, "below_conduction_band_eV": null}, {"charges": "+2/0", "above_valence_band_eV": null, "below_conduction_band_eV": null}, {"charges": "0/-1", "above_valence_band_eV": null, "below_conduction_band_eV": null}], "formation_energy_with_fermi_level_at_valence_band_top_eV": {"+3": null, "+2": null, "+1": null, "0": 1.97, "-1": 3.6}, "formation_energy_with_fermi_level_in_mid_gap_eV": 1.84, "growth_for_these_energies": {"favours_the_defect": "most", "chemical_potentials_from_elements_at_0_K_eV": {"N": -1.03, "O": -4.33}, "in_equilibrium_with": ["N₂ gas at 1000 K and 1 bar", "solid SrO from the Materials Project", "solid TiN from the Materials Project"]}, "unpaired_electrons": {"+3": null, "+2": null, "0": 1, "-1": 0}, "capture_of_a_carrier": {"charge_before": 0, "captures": "electron", "zero_phonon_line_eV": 1.89, "relaxation_energy_eV": null, "mean_phonon_energy_meV": null, "huang_rhys_factor": null, "classical_barrier_to_nonradiative_capture_eV": null, "emission_peak_if_radiative_eV": null, "emission_width_at_300_K_eV": null}}, "ground_state": {"method": "r²SCAN", "program": "our DFT code", "energy_above_hull_meV_per_atom": 0, "magnetic_order": "none"}, "notes_on_the_results": {"notes": ["Charges from +3 to −1 were calculated, in a supercell of 63 atoms whose images lie 10.4 Å apart. There, at one mean-value k-point, away from Γ, VASP relaxed 16 defect structures with PBEsol, and then, with r²SCAN, the best at each charge that the defect held. A relaxation stops, often at its first step in the second functional, once it is predicted to gain under 4 meV more in the first or 8 meV in the second, and that gain is counted. One that runs out of steps may have up to 50 meV left. The size correction (after Kumagai and Oba) uses a static permittivity of 19 to 80 by axis. Of two sites it is on the one that is lowest at a charge of −1, by 0.32 eV in PBEsol. Its other charges were started only there, and on another site its levels may differ.", "Aligned by the mean electrostatic potential, HSE06's valence-band top lies 0.70 eV below r²SCAN's, and its conduction-band bottom 0.41 eV above r²SCAN's, whose gap is 2.41 eV with the supercell's settings. Unless it is said below, a deep level stays put while those edges move, so its depth changes by that edge's shift.", "The formation energies and levels are from single points in our DFT code with r²SCAN, at the same k-point, on the structures that VASP relaxed: the perfect cell's and the defect's at charges of +3, +2, +1, 0 and −1. The elements' energies are our DFT code's too, as the chemical potentials are. The structures, the spins, the orbitals that decide which states count and the relaxation that follows a capture are VASP's. So are r²SCAN's own gap and band edges above.", "A charge between +2 and 0 may be stable too.", "At a charge of −1, it has 2 Ti at 1.87 Å and 4 Sr at 2.68 Å, where O had 2 Ti at 1.94 Å and 4 Sr at 2.67 Å. At a charge of 0, with one unpaired electron and 55% of the atoms' spin on one N, it has 2 Ti at 1.96 Å and 4 Sr at 2.71 Å, where O had 2 Ti at 1.94 Å and 4 Sr at 2.67 Å. At a charge of +2, with one unpaired electron and 55% of the atoms' spin on one N, it has 1 O at 1.38 Å, 1 Ti at 2.02 Å and 2 Sr at 2.68 Å, where O had 2 Ti at 1.94 Å and 4 Sr at 2.67 Å (of which 2 Sr are now 3.05 Å away and 1 Ti is now 2.18 Å away), and lies 0.5 Å off the site, and one O atom has moved 1.1 Å towards the defect's site. At a charge of +3, with two unpaired electrons and 78% of the atoms' spin on one N and one O, it has 1 O at 1.29 Å and 2 Sr at 2.55 Å, where O had 2 Ti at 1.94 Å and 4 Sr at 2.67 Å (of which 2 Sr are now 3.45 Å away and 2 Ti are now 2.15 to 2.46 Å away), and lies 1.0 Å off the site, and one O atom has moved 0.9 Å towards the defect's site.", "At a charge of +1 it or the atoms near it can rearrange, but the best such structure that was found didn't come out stable: it has 1 O at 1.51 Å, 2 Ti at 1.97 to 2.04 Å and 2 Sr at 2.61 Å, where O had 2 Ti at 1.94 Å and 4 Sr at 2.67 Å (of which 2 Sr are now 2.99 Å away), and lies 0.4 Å off the site, and one O atom has moved 1.0 Å towards the defect's site.", "At a charge of 0 the defect can capture an electron from the conduction-band bottom, which frees 1.89 eV. The energy that the atoms then give to phonons is too sensitive to the small forces that were left on the initial structure, so it isn't given, and nor is what follows from it. Any error in HSE06's gap passes into these energies.", "N₂ and O₂ are taken as no richer than at 1000 K and 1 bar, and all else is at 0 K. With the Fermi level near enough to the valence-band top its energy is below zero, so it would form until it had pushed the Fermi level back.", "No charge more positive than +3 was calculated, though it may reach one, so a level may be missing, and the formation energy too high. Each charge's spin was chosen in PBEsol, at a k-point that splits degenerate levels, so a higher one may be the true one. Only the nearest neighbours are listed, so longer bonds may be left out. In such a compound of Ti, HSE06's gap may be too wide as well as too narrow, and the levels' depths err with it. The edges' error also passes into the formation energies of charged states, and of those with a shallow or localised carrier.", "With two or more holes, this defect may have a lower structure than the search found, since the atoms around it can then bond or move in more ways than were tried. So the values that this is likeliest to change aren't given, and the others are for the structures that were found.", "The remaining notes are on the crystal's structure and ground state.", "Learned potentials relaxed some other structures of this formula and put them higher, and DFT didn't calculate them, so one may still be lower."]}, "run_times": {"this_property": ["Our DFT code, r²SCAN single point, 7 runs: from 4 s (7 atoms, 100 k-points) to 40 s (63 atoms, 1 k-point, spin-polarised, charged cell) on 4 vCPUs (Intel Xeon), summing to 3.1 min.", "Our DFT code, HSE06 single point with band energies (7 atoms, 147 k-points, bands at 4 k-points): 29 s on 16 vCPUs (AMD EPYC).", "Our DFT code, r²SCAN single point with band energies (7 atoms, 243 k-points, bands at 4 k-points): 5 s on 4 vCPUs (AMD EPYC).", "Our DFT code, r²SCAN DFPT Γ-point phonons, permittivity and Born charges with their ground state (7 atoms, 147 k-points, further k-points of its own for the field's response): 22 s on 4 vCPUs (Intel Xeon 6975P-C).", "pydefect, finite-size charge corrections, 19 runs: 2 to 3 s each on 4 vCPUs (AMD EPYC), summing to 41 s.", "Its runs, timed or not, include those on the perfect crystal, and any on an element, but not those behind its hull of competing phases."]}}